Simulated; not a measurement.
{"step": "MoCl5* + B* → MoCl4* + BCl*", "face": "Mo(110)", "about": "Part of a network of reactions for the thermal atomic layer deposition of Mo on itself. The slab was cut from the crystal at rev-vdW-DF2's lattice (a = 3.149 Å), and is 6.7 Å thick, with its lowest 50% of atoms held. In rev-vdW-DF2's tests of this slab with Cl, CO and an adatom, a finer k-mesh than the energies' moved an energy of adsorption by up to 0.03 eV (1.5%), a wider cell (where the site was the same) by 0.02 eV (0.8%), and more held layers by 0.02 eV (0.9%), where the percentages are of those energies' mean size. ", "method": "Plane-wave PAW DFT in our DFT code. rev-vdW-DF2 made the structures and vibrations, from starts that learned potentials proposed, and r²SCAN+rVV10, optB88-vdW and RPBE are single points on those structures. optB88-vdW is close kin to rev-vdW-DF2, so their agreement shows little, and RPBE has no dispersion, so it binds large fragments too weakly. A star marks what is adsorbed. Each fragment is alone in its cell on a clean face, where a film that grows is crowded and rough. Energies are electronic, with no zero-point energy unless they say so. The slab is Mo64, with its lowest 32 atoms held, in a cell of 1.12 nm² by 25 Å, with a dipole correction. Its k-mesh is 2×2 shifted for structures and 3×3 for energies, which are extrapolated from a Gaussian smearing of 0.2 eV. Each energy had a search for lower electronic states. rev-vdW-DF2's also tested for a magnet, and the other methods have spin only where it found one. Wavenumbers are with the slab held still, so by the reduced mass the stretch of a bond to one of its atoms is too low, by up to about half where that atom is much the lighter. Reactants and products are each at their lowest found, and apart, from runs that aren't among those timed here. For a metal complex that any cycle doses, a whole silane, H2, O2, O3 and N2O, that is only among the forms in which it lands from the gas. Atoms count as bonded within 1.22 times the sum of their covalent radii plus 0.1 Å, and hollows of different stacking aren't told apart.", "search": "The learned potential PET-MAD began 36 scans and 80 guesses with the bonds half made, and refined the lowest. Another learned potential climbed from 32 copies of the lowest tops. DFT tried 2 of the lowest paths, and a lower one may exist. Moves between sites and conformers are taken to be faster than the step. One calculator jumped between all these structures, which is the likely cause of any warning on its trajectory's energy.", "known_errors": ["Against 15 barriers of small molecules on Ru, Rh, Ir and NiAl, derived from measurements (three are those of functionals that match molecular beams, one of them RPBE), the mean absolute error was 0.41 eV (46% of the mean size) in rev-vdW-DF2, 0.50 (55%) in r²SCAN+rVV10, 0.35 (39%) in optB88-vdW and 0.16 (18%) in RPBE. On average rev-vdW-DF2 put the 7 from the gas 0.56 eV (77%) too low, the 5 splittings on the surface 0.29 eV (31%) too low and the 3 recombinations 0.28 eV (22%) too high. In rev-vdW-DF2, 29 differences between them of over 0.2 eV (0.87 on average) were 58% off, and 86% had the right sign. So rev-vdW-DF2 missed our pass mark (0.2 eV and 25%, with differences under 50% off and 85% right in sign). RPBE met it. Trends between faces are barely tested. No measured case had a halogen, a precursor or a large ligand, or was on Mo or a silicide.", "In all 26 whole reactions that were checked against tabulated enthalpies (of metal halides, carbonyls and RuO₄), all four methods put the way from the gaseous precursor to the film too far uphill, by a mean 1.6 to 1.9 eV a molecule (47% to 57% of the mean size). Their spread doesn't show this error, and how it's shared among the steps is unknown.", "A random 162 steps were searched again on PET-MAD alone, about three times as hard and from another seed. In rev-vdW-DF2 its top was over 0.1 eV lower (about 14% of a typical barrier) in 24, and that much higher in 11. Only 10 of the lower ones were converged saddles that lead to the products, and those were at most 0.5 eV lower.", "As a test of the program alone, VASP made r²SCAN+rVV10 single points on the same structures for 1099 steps of smaller fragments without spin. Its barriers differed from our DFT code's by a mean 0.004 eV (0.6% of their mean size), and by at most 0.03."], "outcome": "On the lowest proposed path DFT couldn't converge this step's saddle, so the barrier is only an estimate, which may be too high or too low. The top is no stationary point: DFT relaxed it with its reacting coordinates held where PET-MAD's path was highest, and with springs on any other bond within the adsorbate that was about to part. ", "reaction_energy_eV": {"rev-vdW-DF2": -0.64, "r²SCAN+rVV10": -0.46, "optB88-vdW": -0.73, "RPBE": -0.9, "range": "0.44 eV, 64% of their mean size (0.27 eV without RPBE)", "signs": "agree"}, "in_rev-vdW-DF2": {"apart": {"MoCl5*": "Mo to 4 Mo; Cl to 3 Mo (×4)", "B*": "B to 4 Mo", "MoCl4*": "Mo to 4 Mo; Cl to 1 Mo (×2); Cl to 3 Mo (×2)", "BCl*": "B to 4 Mo"}, "at_the_top": {"bonds_to_the_slab_Å": {"Mo1–Mo(s)": [2.55, 2.57, 2.8], "Cl2–Mo(s)": [2.53, 2.57, 2.62], "Cl4–Mo(s)": [2.56, 2.56], "Cl5–Mo(s)": [2.5, 2.72], "Cl6–Mo(s)": [2.53, 2.62, 2.63], "B7–Mo(s)": [2.1, 2.1, 2.48, 2.55]}, "own_bonds_Å": {"Mo1–Cl3": 2.31, "Mo1–Cl4": 2.61, "Mo1–Cl5": 2.5, "Mo1–Cl6": 2.81, "Cl2–B7": 2.26}, "bader_charge_e": -2.45, "bader_charges_e": {"Mo1": 0.81, "Cl2": -0.52, "Cl3": -0.54, "Cl4": -0.56, "Cl5": -0.57, "Cl6": -0.59, "B7": -0.47}, "work_function_eV": {"clean": 4.84, "with_it": 5.03}, "d_band_centre_of_the_bonded_atoms_when_clean_eV": -0.21, "largest_move_of_a_slab_atom_Å": 0.16, "wavenumbers_cm-1": "154i 27 58 64 76 98 125 131 134 150 165 179 182 212 222 227 234 245 355 476 516", "structure_Å": "Mo1 0.00 0.00 2.06; Cl2 -3.80 2.33 2.00; Cl3 -1.01 1.27 3.71; Cl4 -1.91 -1.78 2.25; Cl5 1.19 -2.18 2.30; Cl6 1.63 2.29 2.02; B7 -4.15 4.44 1.28; Mo(s) -0.47 -1.99 0.15; Mo(s) -1.39 0.58 0.00; Mo(s) 1.39 0.63 0.00; Mo(s) -2.28 3.17 0.11; Mo(s) -4.07 0.60 0.05; Mo(s) -5.15 3.10 0.00; Mo(s) -3.21 -1.91 0.06; Mo(s) 2.30 -2.00 0.07; Mo(s) 0.33 3.24 0.07; Mo(s) 3.13 3.12 0.03; Mo(s) -3.15 5.74 -0.02; Mo(s) -5.93 5.67 0.07"}}, "run_times": ["a search for a fragment's poses with the learned potential PET-MAD (70 atoms): 334 s on 16 vCPUs (AMD EPYC).", "a search for a step's saddles with the learned potential PET-MAD (71 atoms): 2,664 s on 16 vCPUs (AMD EPYC).", "rev-vdW-DF2 search for a saddle and its ends in our DFT code, with the learned potential PET-MAD choosing the steps (71 atoms): 2,203 s on 16 vCPUs (AMD EPYC).", "rev-vdW-DF2 relaxation of a slab in our DFT code (64 atoms): 29 s on 16 vCPUs (AMD EPYC).", "rev-vdW-DF2 single point on a slab in our DFT code, with a search for lower electronic states, 3 runs (64 to 71 atoms): 20 to 390 s each on 16 vCPUs (AMD EPYC).", "r²SCAN+rVV10 single point on a slab in our DFT code, with a search for lower electronic states, 2 runs (64 to 71 atoms): 166 to 235 s each on 16 vCPUs (AMD EPYC).", "optB88-vdW single point on a slab in our DFT code, with a search for lower electronic states, 2 runs (64 to 71 atoms): 41 to 97 s each on 16 vCPUs (AMD EPYC).", "RPBE single point on a slab in our DFT code, with a search for lower electronic states, 2 runs (64 to 71 atoms): 45 to 115 s each on 16 vCPUs (AMD EPYC).", "searches for saddles and their ends with a learned potential, and not DFT (71 atoms): 6 s on one shared H100.", "rev-vdW-DF2 force constants of an adsorbate by finite differences in our DFT code, 2 runs (71 atoms): 478 to 536 s each on 16 vCPUs (AMD EPYC)."]}